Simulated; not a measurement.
{"formula": "Ba2ZrS4", "space_group": "I4/mmm", "property": "vacancy", "of": {"defect": "Zr vacancy", "charge": 0}, "method": {"name": "r²SCAN+rVV10 supercell, relaxed in a fixed cell", "program": "dft", "known_error": "In 25 pure metals the vacancy's energy was 0.3 eV from the measured one on average and up to 1.1 eV off, and five vacancies other than O's in compounds with a gap were 0.2 to 1.1 eV too low; no alloy or metallic compound was checked, and of magnetic compounds only two oxides, whose O vacancies were 0.3 and 0.9 eV too high."}, "notes": ["Only the neutral defect was calculated, though in a crystal with a gap a charged one may cost less."], "caution": "The crystal's structure or ground state is in some doubt; see the notes after the results.", "structure": {"cell": {"a": 4.959, "c": 15.761}, "sites": [["Ba", "4e", 0, 0, 0.3582], ["Zr", "2a", 0, 0, 0], ["S", "4c", 0, 0.5, 0], ["S", "4e", 0, 0, 0.1636]], "relaxed_in": "r²SCAN+rVV10", "starting_structure": "a calculated one from the Materials Project"}, "values": {"formation_energy_with_its_atom_put_in_its_element_eV": null, "element_as": null, "change_of_net_moment_muB": null}, "ground_state": {"method": "r²SCAN+rVV10", "program": "dft", "energy_above_hull_meV_per_atom": 0, "magnetic_order": "none"}, "notes_on_the_results": {"notes": ["Its energy isn't settled. Of the 44 atoms over 5.5 Å away, it moves 1 by more than the 0.5 Å that is allowed. The largest such move is S's 0.54 Å, so the supercell may be too small for it, or the crystal unstable. In a supercell of 63 atoms that repeats every 13.1 Å, the calculation gave 7.91 eV for the vacancy, against ω-Zr (space group P6/mmm, lower in r²SCAN+rVV10 than its usual form). A lone vacancy's energy in this crystal may be very different, so nothing here counts as a value. A learned potential (PET-OMat) gave DFT its first guess. Six further starting structures for DFT had a new bond or two between the vacancy's anions, or one anion moved into the empty site. Those gave no clearly lower form.", "The remaining notes are on the crystal's structure and ground state.", "At its size, the gap in r²SCAN+rVV10 is typically 20 to 40% too narrow, by our tests, and can be under half the real one."]}, "run_times": {"this_property": ["The learned potential PET-OMat, relaxations of a supercell with a vacancy (62 atoms, 1 defect position): 56 s on 16 vCPUs (AMD EPYC).", "r²SCAN+rVV10 relaxation in a fixed cell, 12 runs (2×2×2 k-mesh): from 23 s (62 atoms, 6 steps) to 93 s (62 atoms, 16 steps) on 16 vCPUs (AMD EPYC), summing to 11 min.", "r²SCAN+rVV10 single point, 23 runs (62 atoms): from 19 s (2×2×2 k-mesh) to 75 s (3×3×3 k-mesh) on 16 vCPUs (AMD EPYC), summing to 18 min.", "r²SCAN+rVV10 single point (7 atoms, 72 k-points): 5 s on 4 vCPUs (Intel Xeon Platinum 8488C).", "Together these used 8.0 vCPU-hours.", "Its runs, timed or not, include those on the perfect crystal, but not any shared ones behind its element's energy."]}}